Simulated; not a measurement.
{"fragment": "PO", "formula": "PO", "face": "Al₃Ta(110)", "about": "Part of a survey of atoms and small clusters of C, B, Si and P, some with N or O, which a precursor or co-reactant might leave in the thermal atomic layer deposition of Al3Ta on itself. The slab was cut from the crystal at rev-vdW-DF2's lattice (a = 3.846, c = 8.550 Å), and is 8.1 Å thick, with its lowest 57% of atoms held and Al outermost. In rev-vdW-DF2 it had the lowest surface energy of 23 endings of 9 low-index faces that aren't polar, each in its smallest cell, at chemical potentials midway between those of the film's equilibria with its two neighbouring solids. In rev-vdW-DF2's tests of this slab with Cl, CO and an adatom, a finer k-mesh than the energies' moved an energy of adsorption by up to 0.01 eV (0.7%), a wider cell (where the site was the same) by 0.01 eV (0.6%), and more held layers by 0.04 eV (2.3%), where the percentages are of those energies' mean size.", "method": "Plane-wave PAW DFT. rev-vdW-DF2 made the structures and vibrations, from starts that learned potentials proposed, and r²SCAN+rVV10, optB88-vdW and RPBE are single points on those structures. optB88-vdW is close kin to rev-vdW-DF2, so their agreement shows little, and RPBE has no dispersion, so it binds large fragments too weakly. A star marks what is adsorbed. Each fragment is alone in its cell on a clean face, where a film that grows is crowded and rough. Energies are electronic, with no zero-point energy unless they say so. The slab is Al66Ta18, with its lowest 48 atoms held, in a cell of 1.40 nm² by 22.5 Å, with a dipole correction. Its k-mesh is 2×2 shifted for structures and 3×3 for energies, which are extrapolated from a Gaussian smearing of 0.2 eV. Each energy had a search for lower electronic states. rev-vdW-DF2's also tested for a magnet, and the other methods have spin only where it found one. Free molecules and solids were relaxed in rev-vdW-DF2 too, in cells and meshes of their own, and each method has one cutoff for them and the slab. Atoms count as bonded within 1.22 times the sum of their covalent radii plus 0.1 Å, and hollows of different stacking aren't told apart. Wavenumbers are with the slab held still, so by the reduced mass the stretch of a bond to one of its atoms is too low, by up to about half where that atom is much the lighter.", "search": "The learned potential PET-MAD relaxed 40 starts, which were made by docking it at random sites. It then tried 16 changes to the lowest. Another learned potential relaxed 48 more starts. DFT relaxed 3 of the proposed structures.", "known_errors": ["Against 9 binding energies of H, O and small molecules on Ru, Rh and Ir, derived from measurements, the mean absolute error was 0.33 eV (29% of the mean size) in rev-vdW-DF2, 0.49 (43%) in r²SCAN+rVV10, 0.33 (29%) in optB88-vdW and 0.29 (25%) in RPBE. In rev-vdW-DF2, all of them were too strong. RPBE's error is mostly that of NH₃ and two alkanes, which it binds too weakly or not at all. In rev-vdW-DF2, 7 differences between them of over 0.2 eV (0.61 on average) were 25% off, and 100% had the right sign. So rev-vdW-DF2 missed our pass mark (0.2 eV and 25%, with differences under 50% off and 85% right in sign). Trends between faces are barely tested. No measured case had a halogen, a precursor or a large ligand, or was on Mo or a compound.", "No measured case had B, Si, P, a bare cluster or a C–C scission, and the error in an energy of formation grows with each atom.", "A random 75 early fragments were searched again, about three times as hard and from another seed. In rev-vdW-DF2 that found a state over 0.1 eV lower (3% of a mean formation energy) in 6 of them, by at most 0.8 eV. The larger ones among them had had about 50 to 65 starts on PET-MAD, where later ones have 112."], "first_starts_that_became_something_else_on_PET-MAD": {"O* + P*": 14}, "formation_energy_eV": {"reaction": "H2O(g) + PH3(g) → PO* + 2.5 H2(g)", "rev-vdW-DF2": -1.01, "r²SCAN+rVV10": -0.88, "optB88-vdW": -1.11, "RPBE": -0.39, "range": "0.72 eV, 85% of their mean size (0.23 eV without RPBE)", "signs": "agree"}, "in_rev-vdW-DF2": {"bonded": "O to 1 Al; P to 2 Al and 1 Ta", "bonds_to_the_slab_Å": {"O1–Al(s)": [1.78], "P2–Al(s)": [2.35, 2.56], "P2–Ta(s)": [2.63]}, "own_bonds_Å": {"O1–P2": 1.67}, "bader_charge_e": -1.73, "bader_charges_e": {"O1": -1.53, "P2": -0.2}, "work_function_eV": {"clean": 4.01, "with_it": 4.44}, "d_band_centre_of_the_bonded_atoms_when_clean_eV": 0.47, "largest_move_of_a_slab_atom_Å": 0.25, "poses_and_their_eV_above_it_on_the_structures_mesh": [["O to 1 Al; P to 2 Al and 1 Ta", 0.0], ["O to 2 Al; P to 3 Al", 0.06], ["O to 1 Al; P to 2 Al and 1 Ta", 0.07]], "structure_Å": "O1 0.00 0.00 1.80; P2 1.34 0.88 1.33; Al(s) -0.40 -0.59 0.17; Ta(s) 1.11 1.62 -1.19; Al(s) 2.64 -0.64 0.10"}, "run_times": ["a search for a fragment's poses with the learned potential PET-MAD (86 atoms): 211 s on 16 vCPUs (AMD EPYC).", "relaxations with a learned potential, and not DFT (86 atoms): 5 s on one shared H100.", "rev-vdW-DF2 relaxation of a slab, 4 runs (84 to 86 atoms): 35 to 166 s each on 16 vCPUs (AMD EPYC, Intel Xeon).", "rev-vdW-DF2 single point on a slab, with a search for lower electronic states, 4 runs (84 to 86 atoms): 15 to 538 s each on 16 vCPUs (AMD EPYC, Intel Xeon).", "r²SCAN+rVV10 single point on a slab, with a search for lower electronic states, 2 runs (84 to 86 atoms): 89 to 129 s each on 16 vCPUs (AMD EPYC).", "optB88-vdW single point on a slab, with a search for lower electronic states, 2 runs (84 to 86 atoms): 35 to 43 s each on 16 vCPUs (AMD EPYC).", "RPBE single point on a slab, with a search for lower electronic states, 2 runs (84 to 86 atoms): 25 to 73 s each on 16 vCPUs (AMD EPYC, Intel Xeon).", "rev-vdW-DF2 force constants of an adsorbate by finite differences in the DFT code (86 atoms): 366 s on 16 vCPUs (Intel Xeon)."]}